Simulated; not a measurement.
{"formula": "BaO", "space_group": "Fm-3m", "property": "point defect", "of": {"defect": "O vacancy"}, "method": {"name": "DD-RSH-CAM supercell at one k-point, with the atoms held where r²SCAN left them after a search in PBEsol, and corrected for its size", "program": "VASP 6.6.1, with our DFT code for the band gap and the permittivities, and pydefect 0.10.1 for the correction", "known_error": "Seven anion vacancies' levels were 0.2 eV from measured ones on average."}, "notes": ["Charges from +2 to 0 were calculated, in a supercell of 54 atoms whose images lie 11.8 Å apart. There, at one mean-value k-point, away from Γ, VASP relaxed five defect structures with PBEsol, and then, with r²SCAN, the best at each charge that the defect held. A relaxation stops, often at its first step in the second functional, once it is predicted to gain under 4 meV more in the first or 8 meV in the second, and that gain is counted. One that runs out of steps may have up to 50 meV left. The size correction (after Kumagai and Oba) uses a static permittivity of 59.", "In our tests on nine oxides of Zn, Cd or main-group metals, DD-RSH-CAM's gap was always wider than the measured one, by 0.7 eV on average. So this gap may be too wide, and levels may lie nearer one edge or both than is given.", "The remaining notes are on the crystal's structure and ground state.", "The gap in r²SCAN is typically 20 to 30% too narrow, by our tests."], "caution": "Some of these results are doubtful; see the notes after them.", "values": {"host_band_gap_eV": 4.58, "stable_charges": [2, 1, 0], "further_charges_may_be_stable": true, "transition_levels": [{"charges": "+2/+1", "above_valence_band_eV": 3.02, "below_conduction_band_eV": 1.56}, {"charges": "+1/0", "above_valence_band_eV": null, "below_conduction_band_eV": null}]}, "structure": {"cell": {"a": 5.544}, "sites": [["Ba", "4a", 0, 0, 0], ["O", "4b", 0.5, 0.5, 0.5]], "relaxed_in": "r²SCAN", "starting_structure": "a measured one from the Crystallography Open Database"}, "ground_state": {"method": "r²SCAN", "program": "our DFT code", "energy_above_hull_meV_per_atom": 0, "magnetic_order": "none"}, "notes_on_the_results": {"notes": ["VASP then ran DD-RSH-CAM on three of the defect's structures and on the perfect cell, with the atoms held. Those are the states that were stable in r²SCAN or might become so, and the hybrid hasn't tested any other charge. The valence-band top is the perfect cell's highest level, moved by r²SCAN's step from its k-point to the true top, and the gap of 4.6 eV is DD-RSH-CAM's by our DFT code. DD-RSH-CAM's share of exact exchange falls from 100% at short range to 26% at long range, which is the inverse of the crystal's electronic permittivity, and is half way between at 0.4 Å.", "A carrier that is widely spread in r²SCAN isn't shown to be localised in the hybrid. In so small a cell its exchange with itself and the size correction then make its level too deep, so that isn't settled.", "As the Fermi level rises through the gap, the defect's charge goes from +2 to +1, then 0. (+2/+1) lies 3.02 eV above the valence-band top and 1.56 eV below the conduction-band bottom. (+1/0) isn't settled, and came out 4.54 eV above the valence-band top and 0.05 eV below the conduction-band bottom. No negative state was found to be stable in the gap.", "Counting from the valence-band top, the study from r²SCAN's energies, in HSE06's gap of 3.3 eV, has (+2/+1) at 2.30 eV; (+1/0) not settled. That puts (+2/+1) 1.02 eV below HSE06's conduction-band bottom.", "At a charge of +2, its 6 nearest Ba (at first 2.77 Å away) move about 0.15 Å outwards. At a charge of +1, with one unpaired electron and 74% of the atoms' spin on six Ba, its 6 nearest Ba (at first 2.77 Å away) move about 0.1 Å outwards. At a charge of 0, its 6 nearest Ba (at first 2.77 Å away) move about 0.1 Å outwards.", "No run was made at a negative charge, since the search stops where PBEsol shows no level of the defect's own for more electrons, so such a state isn't ruled out."]}, "run_times": {"this_property": ["Our DFT code, r²SCAN DFPT permittivity and Born charges with their ground state (2 atoms, 7×7×7 k-mesh, further k-points of its own for the field's response): 6 s on 4 vCPUs (AMD EPYC).", "Our DFT code, RPA@r²SCAN dielectric matrix at one q-point with its ground state (2 atoms, 2×2×2 k-mesh, 382 empty bands, 150 eV screening cutoff): 2 s on 4 vCPUs (AMD EPYC).", "Our DFT code, DD-RSH-CAM single point (2 atoms, 6×6×6 k-mesh): 7 s on 16 vCPUs (AMD EPYC).", "Our DFT code, r²SCAN single point (2 atoms, 6×6×6 k-mesh): 3 s on 4 vCPUs (Intel Xeon).", "Our DFT code, HSE06 single point (2 atoms, 6×6×6 k-mesh): 3 s on 16 vCPUs (AMD EPYC).", "Our DFT code, r²SCAN single point with band energies (2 atoms, 432 k-points, bands at 4 k-points): 3 s on 4 vCPUs (Intel Xeon).", "Our DFT code, r²SCAN DFPT Γ-point phonons, permittivity and Born charges with their ground state (2 atoms, 7×7×7 k-mesh, further k-points of its own for the field's response): 7 s on 4 vCPUs (Intel Xeon).", "pydefect, finite-size charge corrections, 7 runs: 2 to 3 s each on 4 vCPUs (AMD EPYC), summing to 16 s.", "Its runs, timed or not, include those on the perfect crystal, and the semilocal search for the defect's structures."]}}